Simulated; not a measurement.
{"step": "HF* → F* + H*", "face": "TiN(100)", "about": "Part of a network of reactions for the thermal atomic layer deposition of TiN on itself. The slab was cut from the crystal at rev-vdW-DF2's lattice (a = 4.230 Å), and is 6.4 Å thick, with its lowest 50% of atoms held and N and Ti outermost. In rev-vdW-DF2 it had the lowest surface energy of 6 endings with the film's own formula, of 6 low-index faces that aren't polar, each in its smallest cell. In rev-vdW-DF2's tests of this slab with Cl, CO and an adatom, a finer k-mesh than the energies' moved an energy of adsorption by up to 0.03 eV (1.4%), a wider cell (where the site was the same) by 0.010 eV (0.5%), and more held layers by 0.12 eV (6.2%), where the percentages are of those energies' mean size. Its low work function can bring the program's warning of density in the vacuum, but 7.5 Å more vacuum moved the energies of NH₃, NH₂ and Br by under 0.001 eV (0.1% of their binding). Vibrations are taken on a rigid slab, so by the reduced mass the stretch of a bond to one of its N, other than H's, can be a quarter or more too low.", "method": "Plane-wave PAW DFT in our DFT code. rev-vdW-DF2 made the structures and vibrations, from starts that learned potentials proposed, and r²SCAN+rVV10, optB88-vdW and RPBE are single points on those structures. optB88-vdW is close kin to rev-vdW-DF2, so their agreement shows little, and RPBE has no dispersion, so it binds large fragments too weakly. A star marks what is adsorbed. Each fragment is alone in its cell on a clean face, where a film that grows is crowded and rough. Energies are electronic, with no zero-point energy unless they say so. The slab is Ti48N48, with its lowest 48 atoms held, in a cell of 1.07 nm² by 22.5 Å, with a dipole correction. Its k-mesh is 2×2 shifted for structures and 3×3 for energies, which are extrapolated from a Gaussian smearing of 0.2 eV. Each energy had a search for lower electronic states. rev-vdW-DF2's also tested for a magnet, and the other methods have spin only where it found one. Wavenumbers are with the slab held still, so by the reduced mass the stretch of a bond to one of its atoms is too low, by up to about half where that atom is much the lighter. Reactants and products are each at their lowest found, and apart, from runs that aren't among those timed here. Free molecules and solids were relaxed in rev-vdW-DF2 too, in cells and meshes of their own, and each method has one cutoff for them and the slab. Atoms count as bonded within 1.22 times the sum of their covalent radii plus 0.1 Å, and hollows of different stacking aren't told apart.", "search": "The learned potential PET-MAD began 18 scans and 40 guesses with the bonds half made, and refined the lowest, which it also tried at 24 other places. Another learned potential climbed from 32 copies of the lowest tops. DFT tried 1 of the lowest paths, and a lower one may exist. Moves between sites and conformers are taken to be faster than the step. One calculator jumped between all these structures, which is the likely cause of any warning on its trajectory's energy.", "known_errors": ["Against 15 barriers of small molecules on Ru, Rh, Ir and NiAl, derived from measurements (three are those of functionals that match molecular beams, one of them RPBE), the mean absolute error was 0.41 eV (46% of the mean size) in rev-vdW-DF2, 0.50 (55%) in r²SCAN+rVV10, 0.35 (39%) in optB88-vdW and 0.16 (18%) in RPBE. On average rev-vdW-DF2 put the 7 from the gas 0.56 eV (77%) too low, the 5 splittings on the surface 0.29 eV (31%) too low and the 3 recombinations 0.28 eV (22%) too high. In rev-vdW-DF2, 29 differences between them of over 0.2 eV (0.87 on average) were 58% off, and 86% had the right sign. So rev-vdW-DF2 missed our pass mark (0.2 eV and 25%, with differences under 50% off and 85% right in sign). RPBE met it. Trends between faces are barely tested. No measured case had a halogen, a precursor or a large ligand, or was on Mo or a silicide.", "A random 162 steps were searched again on PET-MAD alone, about three times as hard and from another seed. In rev-vdW-DF2 its top was over 0.1 eV lower (about 14% of a typical barrier) in 24, and that much higher in 11. Only 10 of the lower ones were converged saddles that lead to the products, and those were at most 0.5 eV lower.", "As a test of the program alone, VASP made r²SCAN+rVV10 single points on the same structures for 1099 steps of smaller fragments without spin. Its barriers differed from our DFT code's by a mean 0.004 eV (0.6% of their mean size), and by at most 0.03."], "outcome": "On the lowest proposed path DFT found no saddle, and its start relaxed straight to the products. The top is no stationary point: DFT relaxed it with its reacting coordinates held where PET-MAD's path was highest, and with springs on any other bond within the adsorbate that was about to part.", "top_above_the_free_molecule_eV": {"rev-vdW-DF2": -0.57, "r²SCAN+rVV10": -0.71, "optB88-vdW": -0.59, "RPBE": -0.22, "range": "0.49 eV, 94% of their mean size (0.14 eV without RPBE)", "signs": "agree"}, "rates": {"about": "By transition-state theory, at kT/h over the highest in free energy of the top and the two sides, with no tunnelling, diffusion or count of equivalent paths. Where two fragments meet, a constant is per site, and is to be multiplied by both coverages. The adsorbate's atoms vibrate harmonically on a rigid slab, with imaginary modes and those under 50 cm⁻¹ raised to that, which understates the entropy of what is loosely bound.", "°C": [200, 300, 400], "backward": {"rev-vdW-DF2_zero_point_change_to_the_top_eV": 0.02, "rev-vdW-DF2_prefactor_over_the_top_at_300_°C_per_s": "4.4e+12", "log10_rate_constant_per_s": {"rev-vdW-DF2": [3.8, 5.3, 6.4], "r²SCAN+rVV10": [1.1, 3.1, 4.6], "optB88-vdW": [1.9, 3.8, 5.1], "RPBE": [2.5, 4.3, 5.5], "range": [2.7, 2.2, 1.8], "range_without_RPBE": [2.7, 2.2, 1.8]}}}, "in_rev-vdW-DF2": {"apart": {"F*": "F to 1 Ti", "H*": "H to 1 Ti"}, "along_the_path": {"top": {"eV_against_the_top_on_the_structures_mesh": 0.0, "parting_F1–H2_Å": 1.12, "bonded": "F to 1 Ti; H to 1 N and 1 Ti"}, "after": {"eV_against_the_top_on_the_structures_mesh": -0.51, "parting_F1–H2_Å": 2.0, "bonded": "F to 1 Ti; H to 1 N"}}, "at_the_top": {"bonds_to_the_slab_Å": {"F1–Ti(s)": [2.21], "H2–N(s)": [1.35], "H2–Ti(s)": [2.13]}, "own_bonds_Å": {"F1–H2": 1.12}, "bader_charge_e": -0.17, "bader_charges_e": {"F1": -0.75, "H2": 0.58}, "work_function_eV": {"clean": 3.17, "with_it": 3.57}, "d_band_centre_of_the_bonded_atoms_when_clean_eV": 0.79, "largest_move_of_a_slab_atom_Å": 0.11, "wavenumbers_cm-1": "317i 122 224 696 990 1463", "structure_Å": "F1 0.00 0.00 1.98; H2 -0.17 0.84 1.26; Ti(s) 0.15 -0.77 -0.09; N(s) -0.29 1.42 0.05"}}, "notes": ["HF* has no energy, as it relaxed to F* + H*.", "No barrier was sought between the gas and its adsorbed state."], "run_times": ["a search for a fragment's poses with the learned potential PET-MAD (98 atoms): 110 s on 16 vCPUs (AMD EPYC).", "a search for a step's saddles with the learned potential PET-MAD (98 atoms): 550 s on 16 vCPUs (AMD EPYC).", "rev-vdW-DF2 search for a saddle and its ends in our DFT code, with the learned potential PET-MAD choosing the steps (98 atoms): 456 s on 16 vCPUs (AMD EPYC).", "rev-vdW-DF2 relaxation of a slab in our DFT code (96 atoms): 72 s on 16 vCPUs (Intel Xeon).", "rev-vdW-DF2 single point on a slab in our DFT code, with a search for lower electronic states, 3 runs (96 to 98 atoms): 50 to 565 s each on 16 vCPUs (AMD EPYC, Intel Xeon).", "r²SCAN+rVV10 single point on a slab in our DFT code, with a search for lower electronic states, 2 runs (96 to 98 atoms): 131 to 177 s each on 16 vCPUs (AMD EPYC).", "optB88-vdW single point on a slab in our DFT code, with a search for lower electronic states, 2 runs (96 to 98 atoms): 39 to 105 s each on 16 vCPUs (AMD EPYC, Intel Xeon).", "RPBE single point on a slab in our DFT code, with a search for lower electronic states, 2 runs (96 to 98 atoms): 47 to 96 s each on 16 vCPUs (AMD EPYC, Intel Xeon).", "searches for saddles and their ends with a learned potential, and not DFT (98 atoms): 19 s on one shared H100.", "rev-vdW-DF2 force constants of an adsorbate by finite differences in our DFT code (98 atoms): 656 s on 16 vCPUs (Intel Xeon)."]}